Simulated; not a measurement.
{"property": "hyperfine couplings of a paramagnetic defect, as ESR and ENDOR would see them", "host": "monoclinic ZrO₂", "formula": "ZrO2", "defect": "N on a site of O next to Y on a site of Zr", "symbol": "N_O–Y_Zr", "charge": 3, "spin_S": "1/2", "lies_on": "site 2 of O's 2 kinds (3 Zr at a mean 2.09 Å in the crystal)", "method": "Every coupling is calculated by DFT, and not measured, in the plane-wave PAW program VASP 6.6.1 (a patched build), with the tensors as in Szász, Hornos, Marsman and Gali (Phys. Rev. B 88, 075202). Each is under its method's name: the screened hybrid HSE06; DD-PBE0, an unscreened hybrid with a share of 1/ε∞ = 0.206 of exact exchange (with ε∞ from r²SCAN in our DFT code); the meta-GGA r²SCAN; or the GGA PBEsol. With less exact exchange a trapped carrier tends to spread further. The cell has 144 sites, on r²SCAN's lattice from our DFT code, with the Γ point alone, a cutoff of 400 eV and the PAW files N, O, Y_sv and Zr_sv_GW. The starting structure and the spin came from an earlier search over sites, shapes and spins, in r²SCAN and HSE06 in our DFT code. HSE06 relaxed it at that spin, aiming at forces under 0.05 eV/Å. Each method was then made self-consistent at that one structure and spin, from HSE06's orbitals. The contact term includes VASP's perturbative term for the core's polarisation at N and O, which VASP finds with a GGA's potential in every method. It leaves out the frozen core's polarisation at Y and Zr. The calculation is scalar-relativistic, with no spin–orbit coupling, and so has no g shift and no orbital term. It has no vibrations either. Nuclear spins, moments and abundances are from EasySpin's table, after Stone (IAEA INDC(NDS)-0658 and 0650).", "lab_check": "For nuclei other than transition-metal guests' own, the method passed its check against 73 measured couplings of 45 centres: HSE06's median error in a coupling's size was 7%, with 65 within 30%. DD-PBE0's was 7%, r²SCAN's 10% and PBEsol's 19%. HSE06's median error in 16 measured quadrupole couplings' sizes was 8%, and 58 of 71 centres had the point group of their source's model. Signs weren't checked, and many of the measured values were read from abstracts or from others' tables. Another 8 measured centres have no finished calculation.", "known_error": "In tests in HSE06 on a few centres, the largest coupling of the atom with the most spin changed by up to 7% in a cell twice as large (5 centres, in SiC, AlN, Si₃N₄ and HfO₂), by up to 3% with a higher cutoff and finer grids (9 centres), and by under 1% when relaxed further (10). In the first two of those tests, weaker couplings changed by up to 11% and 6%. All of those were at the Γ point. For five more centres in smaller cells of InGaZnO₄, In₂O₃ and ZnO, three of them at a mean-value point, the higher cutoff and finer grids changed none by over 4%. In narrower gaps the spin reaches further, and the errors are larger: for Se⁺ in Si, in PBEsol, 512 sites on a mesh changed the nearest Si's coupling by about 20%, and a weaker one by over a factor of two. Each PAW file was tested on a few small radicals or free ions, against all-electron X2C in PySCF in the same functional, with the coupling's operator by our own code. Each isotope below has VASP's error in a for the worst test with s-like spin, and for the worst with pure p or d spin, whose a comes from polarisation alone, where there was such a test. Those errors are percentages of the all-electron HSE06 value, and a positive one lies on the side away from zero. With p or d spin, much of r²SCAN's and PBEsol's difference from HSE06 in a is this error in the core's treatment, so b and the atoms' spins compare the functionals more fairly. The field gradients weren't tested in that way. Quadrupole couplings of B, Zn, Ga, Ge and In may be somewhat off. Searching 61 defects again, with three times the random moves, found a lower state at 7 of their 183 stable charges (4%).", "definitions": "Couplings are for H = S·A·I, with the state's whole spin S, and include the sign of the isotope's magnetic moment. The isotropic part a is the contact term. The axial part b is half of the dipolar principal value of largest size, so an axial tensor has a + 2b along its axis and a − b across it. At g = 2, 28.0 MHz splits a line by 1 mT. Vzz is the electric field gradient's principal value of largest size, and η is |Vxx − Vyy|/|Vzz|. In the methods other than HSE06, b and Vzz are from the principal values whose axes lie nearest to HSE06's. An atom's spin is the net spin, in electrons, of all the space that is nearer to it than to any other atom, so a vacancy's is shared among its neighbours. The parts by angular momentum are those within its PAW sphere, which misses much of a diffuse orbital and can take in some of a neighbour's. Places are in Å from the defect's middle. They and the axes are in the Cartesian frame of the primitive cell below. A small v is a vacancy.", "notes": ["A small a of Zr is rough, and wasn't used in finding the point group. The couplings were calculated with VASP's fine grid doubled. "], "structure_in_HSE06": {"in_words": "One N lies between the sites, with 2 O at 1.34 to 1.36 Å and 2 Zr at 2.42 to 2.62 Å. One Y lies on a 7-fold site of Zr, with 6 O at 2.16 to 2.35 Å. A 3-fold site of O is empty, 2.13 Å from the N and 2.16 Å from the Y. Those two atoms are 3.63 Å apart.", "atoms_as_element_x_y_z_spin": ["N 0.49 1.55 0.88 0.65", "Y -1.16 -1.32 -0.60 0.00", "O 0.30 0.75 1.93 0.17", "O -0.05 2.76 1.18 0.12", "O 0.23 -2.80 -1.34 0.00", "O -2.66 -2.51 0.48 0.00", "O -1.82 0.24 -2.01 0.00", "O -2.23 -2.43 -2.25 0.00", "O -0.21 -1.88 1.37 0.00", "O 2.74 0.18 0.55 0.00", "Zr 1.95 1.47 -1.05 0.00", "O -2.27 0.29 0.70 0.00", "O 0.93 0.38 -2.53 0.00", "Zr 1.57 -1.13 1.74 0.00", "O 0.21 2.55 -1.42 0.01", "O 2.64 2.85 0.41 0.02", "Zr -1.80 1.70 2.15 0.00", "O 2.09 2.84 3.03 0.00", "O 2.52 -2.46 0.44 0.00"]}, "spin_on_all_atoms_by_element": {"HSE06": {"N": 0.65, "O": 0.34, "Y": 0.0, "Zr": 0.01}, "DD-PBE0": {"N": 0.64, "O": 0.35, "Y": 0.0, "Zr": 0.01}, "r²SCAN": {"N": 0.63, "O": 0.35, "Y": 0.0, "Zr": 0.02}, "PBEsol": {"N": 0.57, "O": 0.39, "Y": 0.0, "Zr": 0.03}}, "isotopes": {"¹⁴N": {"I": "1", "γ/2π_MHz/T": 3.078, "Q_barn": 0.02044, "natural_abundance_percent": 99.632, "tests_on_radicals": {"with s-like spin": {"all_electron_a_in_HSE06_MHz": 127, "VASP's_error_percent": {"HSE06": 2, "r²SCAN": 13, "PBEsol": 5}}, "with pure p spin": {"all_electron_a_in_HSE06_MHz": 26.2, "VASP's_error_percent": {"HSE06": 6, "r²SCAN": 67, "PBEsol": 22}}, "VASP's_error_in_b_in_HSE06_percent": 3}}, "⁸⁹Y": {"I": "1/2", "γ/2π_MHz/T": -2.095, "natural_abundance_percent": 100.0, "tests_on_radicals": {"with pure d spin": "none", "with s-like spin": {"all_electron_a_in_HSE06_MHz": -782, "VASP's_error_percent": {"HSE06": 3, "r²SCAN": 4, "PBEsol": 3}}, "VASP's_error_in_b_in_HSE06_percent": 8}}, "¹⁷O": {"I": "5/2", "γ/2π_MHz/T": -5.774, "Q_barn": -0.0256, "natural_abundance_percent": 0.038, "tests_on_radicals": {"with s-like spin": {"all_electron_a_in_HSE06_MHz": -275, "VASP's_error_percent": {"HSE06": 3, "r²SCAN": 15, "PBEsol": 6}}, "with pure p spin": {"all_electron_a_in_HSE06_MHz": -58.8, "VASP's_error_percent": {"HSE06": 5, "r²SCAN": 69, "PBEsol": 19}}, "VASP's_error_in_b_in_HSE06_percent": 2}}, "⁹¹Zr": {"I": "5/2", "γ/2π_MHz/T": -3.975, "Q_barn": -0.176, "natural_abundance_percent": 11.22, "tests_on_radicals": {"with pure d spin": {"all_electron_a_in_HSE06_MHz": 241, "VASP's_error_percent": {"HSE06": 16, "r²SCAN": 58}}, "with s-like spin": {"all_electron_a_in_HSE06_MHz": -255, "VASP's_error_percent": {"HSE06": -12, "r²SCAN": -9, "PBEsol": -10}}, "VASP's_error_in_b_in_HSE06_percent": 0}}}, "about_the_shells": "No symmetry was imposed on the runs. The approximate point group has those of the crystal's operations that keep the nearby atoms within 0.07 Å (0.2 Å in a flexible network, if its bonds match), and the main spins and their couplings within 15%, in HSE06 or on a mesh if one was run. Spins and tensors are averaged over it, since the supercell and its k-point often have less symmetry than the defect. Where they split like nuclei by more than that, the group found is too low. A shell is the nuclei of one element that lie about as far from the defect's middle and whose principal values match within about 5% of the largest, by symmetry or by chance. Its values are their mean, and its place, neighbours and axis are those of one of them. Only the defect's own atoms, those with the most spin and the most strongly coupled are given, and none that lies nearly as close to the defect's image in the next cell. The values are for one frozen structure, whose spin can be gathered on fewer atoms than ESR finds. A real centre that hops or tunnels between like distortions shows their average, and one on another of the host's sites may differ.", "approximate_point_group": "C1", "shells": [{"nucleus": "¹⁴N", "count": 1, "role": "the defect's own and the one with the most spin in HSE06", "place_Å": "0.49 1.55 0.88", "neighbours": "2 O at 1.34 to 1.36 Å and 2 Zr at 2.42 to 2.62 Å", "spin_on_each_atom": {"HSE06": 0.646, "DD-PBE0": 0.636, "r²SCAN": 0.628, "PBEsol": 0.574}, "spin_in_its_sphere_in_HSE06": {"s": 0.022, "p": 0.471}, "isotropic_a_MHz": {"HSE06": 41.3, "DD-PBE0": 37.9, "r²SCAN": 56.5, "PBEsol": 23.2}, "core's_part_of_a_in_HSE06_MHz": -39.7, "axial_b_MHz": {"HSE06": 40.1, "DD-PBE0": 39.5, "r²SCAN": 40.0, "PBEsol": 34.8}, "principal_values_in_HSE06_MHz": [122, 1.93, 0.38], "axis_of_b_in_HSE06": "0.88 0.30 0.37", "quadrupole_coupling_eQVzz/h_MHz": {"HSE06": 4.94, "DD-PBE0": 4.94, "r²SCAN": 4.96, "PBEsol": 4.83}, "η_in_HSE06": 0.41}, {"nucleus": "⁸⁹Y", "count": 1, "role": "the defect's own", "place_Å": "-1.16 -1.32 -0.60", "from_the_nearest_atom_with_the_most_spin_Å": 3.63, "neighbours": "6 O at 2.16 to 2.35 Å", "spin_on_each_atom": {"HSE06": 0.001, "DD-PBE0": 0.001, "r²SCAN": 0.001, "PBEsol": 0.002}, "isotropic_a_MHz": {"HSE06": -0.22, "DD-PBE0": -0.24, "r²SCAN": -0.32, "PBEsol": -0.49}, "axial_b_MHz": {"HSE06": -0.12, "DD-PBE0": -0.13, "r²SCAN": -0.13, "PBEsol": -0.14}, "principal_values_in_HSE06_MHz": [-0.47, -0.1, -0.09], "axis_of_b_in_HSE06": "0.48 0.79 0.39"}, {"nucleus": "¹⁷O", "count": 1, "place_Å": "0.30 0.75 1.93", "from_the_nearest_atom_with_the_most_spin_Å": 1.34, "neighbours": "1 N at 1.34 Å and 3 Zr at 2.28 to 2.58 Å", "spin_on_each_atom": {"HSE06": 0.172, "DD-PBE0": 0.175, "r²SCAN": 0.174, "PBEsol": 0.184}, "spin_in_its_sphere_in_HSE06": {"s": 0.003, "p": 0.135}, "isotropic_a_MHz": {"HSE06": -21.8, "DD-PBE0": -19.8, "r²SCAN": -30.9, "PBEsol": -10.6}, "core's_part_of_a_in_HSE06_MHz": 25.2, "axial_b_MHz": {"HSE06": -32.7, "DD-PBE0": -32.7, "r²SCAN": -32.4, "PBEsol": -32.3}, "principal_values_in_HSE06_MHz": [-87.2, 12.1, 9.6], "axis_of_b_in_HSE06": "0.84 0.31 0.44", "quadrupole_coupling_eQVzz/h_MHz": {"HSE06": -11.5, "DD-PBE0": -11.4, "r²SCAN": -11.4, "PBEsol": -10.6}, "η_in_HSE06": 0.23}, {"nucleus": "¹⁷O", "count": 1, "place_Å": "-0.05 2.76 1.18", "from_the_nearest_atom_with_the_most_spin_Å": 1.36, "neighbours": "1 N at 1.36 Å and 3 Zr at 2.26 to 2.41 Å", "spin_on_each_atom": {"HSE06": 0.115, "DD-PBE0": 0.117, "r²SCAN": 0.118, "PBEsol": 0.125}, "spin_in_its_sphere_in_HSE06": {"s": 0.002, "p": 0.085}, "isotropic_a_MHz": {"HSE06": -13.7, "DD-PBE0": -12.4, "r²SCAN": -21.1, "PBEsol": -5.9}, "core's_part_of_a_in_HSE06_MHz": 16.1, "axial_b_MHz": {"HSE06": -22.3, "DD-PBE0": -22.4, "r²SCAN": -22.3, "PBEsol": -22.1}, "principal_values_in_HSE06_MHz": [-58.4, 9.83, 7.43], "axis_of_b_in_HSE06": "0.86 0.33 0.39", "quadrupole_coupling_eQVzz/h_MHz": {"HSE06": -12.3, "DD-PBE0": -12.2, "r²SCAN": -12.2, "PBEsol": -11.3}, "η_in_HSE06": 0.4}, {"nucleus": "⁹¹Zr", "count": 1, "place_Å": "1.56 4.41 1.66", "from_the_nearest_atom_with_the_most_spin_Å": 3.15, "neighbours": "7 O at 2.02 to 2.35 Å", "spin_on_each_atom": {"HSE06": 0.01, "DD-PBE0": 0.01, "r²SCAN": 0.011, "PBEsol": 0.014}, "spin_in_its_sphere_in_HSE06": {"s": 0.002, "p": 0.001, "d": 0.005}, "isotropic_a_MHz": {"HSE06": -14.2, "DD-PBE0": -14.4, "r²SCAN": -14.3, "PBEsol": -17.0}, "axial_b_MHz": {"HSE06": -2.22, "DD-PBE0": -2.29, "r²SCAN": -2.31, "PBEsol": -2.73}, "principal_values_in_HSE06_MHz": [-18.6, -12.1, -11.8], "axis_of_b_in_HSE06": "0.70 0.69 0.19", "quadrupole_coupling_eQVzz/h_MHz": {"HSE06": -38.2, "DD-PBE0": -38.1, "r²SCAN": -37.5, "PBEsol": -37.4}, "η_in_HSE06": 0.54}, {"nucleus": "¹⁷O", "count": 1, "place_Å": "2.64 2.85 0.41", "from_the_nearest_atom_with_the_most_spin_Å": 2.56, "neighbours": "4 Zr at 2.13 to 2.27 Å", "spin_on_each_atom": {"HSE06": 0.018, "DD-PBE0": 0.018, "r²SCAN": 0.02, "PBEsol": 0.022}, "spin_in_its_sphere_in_HSE06": {"s": 0.001, "p": 0.014}, "isotropic_a_MHz": {"HSE06": -9.24, "DD-PBE0": -9.14, "r²SCAN": -10.4, "PBEsol": -8.97}, "core's_part_of_a_in_HSE06_MHz": 2.28, "axial_b_MHz": {"HSE06": -3.21, "DD-PBE0": -3.25, "r²SCAN": -3.52, "PBEsol": -3.57}, "principal_values_in_HSE06_MHz": [-15.7, -6.06, -6.0], "axis_of_b_in_HSE06": "0.81 0.49 -0.30", "quadrupole_coupling_eQVzz/h_MHz": {"HSE06": -1.06, "DD-PBE0": -1.06, "r²SCAN": -1.08, "PBEsol": -1.05}, "η_in_HSE06": 0.46}, {"nucleus": "⁹¹Zr", "count": 1, "place_Å": "-1.80 1.70 2.15", "from_the_nearest_atom_with_the_most_spin_Å": 2.62, "neighbours": "7 O at 2.02 to 2.31 Å and 1 N at 2.62 Å", "spin_on_each_atom": {"HSE06": 0.0, "DD-PBE0": 0.0, "r²SCAN": 0.001, "PBEsol": 0.004}, "spin_in_its_sphere_in_HSE06": {"s": 0.001, "d": -0.001}, "isotropic_a_MHz": {"HSE06": -9.9, "DD-PBE0": -10.5, "r²SCAN": -9.72, "PBEsol": -13.4}, "axial_b_MHz": {"HSE06": -1.06, "DD-PBE0": -1.09, "r²SCAN": -1.04, "PBEsol": -1.22}, "principal_values_in_HSE06_MHz": [-12.0, -9.47, -8.2], "axis_of_b_in_HSE06": "0.99 0.08 0.15", "quadrupole_coupling_eQVzz/h_MHz": {"HSE06": 50.9, "DD-PBE0": 50.8, "r²SCAN": 49.4, "PBEsol": 49.6}, "η_in_HSE06": 0.51}, {"nucleus": "⁹¹Zr", "count": 1, "place_Å": "1.95 1.47 -1.05", "from_the_nearest_atom_with_the_most_spin_Å": 2.42, "neighbours": "6 O at 2.07 to 2.20 Å and 1 N at 2.42 Å", "spin_on_each_atom": {"HSE06": -0.004, "DD-PBE0": -0.004, "r²SCAN": -0.004, "PBEsol": -0.001}, "spin_in_its_sphere_in_HSE06": {"s": -0.001, "p": -0.001, "d": -0.003}, "isotropic_a_MHz": {"HSE06": 6.99, "DD-PBE0": 6.57, "r²SCAN": 7.62, "PBEsol": 5.9}, "axial_b_MHz": {"HSE06": 0.68, "DD-PBE0": 0.65, "r²SCAN": 0.77, "PBEsol": 0.51}, "principal_values_in_HSE06_MHz": [8.35, 6.53, 6.07], "axis_of_b_in_HSE06": "0.77 0.30 -0.56", "quadrupole_coupling_eQVzz/h_MHz": {"HSE06": -48.6, "DD-PBE0": -48.3, "r²SCAN": -47.8, "PBEsol": -46.4}, "η_in_HSE06": 0.24}], "agreement_between_methods": {"about": "Each is against HSE06. The overlap is 1 − Σ|s − s′|/Σ(|s| + |s′|) over all atoms, and is 1 where their spins are the same. The counts and the mean are over the shells above that have a principal value of 5 MHz or more in HSE06, and the mean is of the changes' sizes, in the principal value whose axis lies nearest to that of HSE06's largest. DD-PBE0 has nearly HSE06's share of exact exchange in this host, so their agreement is little test.", "DD-PBE0": {"overlap_of_the_atoms'_spins": 0.99, "shells_with_the_same_sign_of_a": "7 of 7", "same_strongest_shell": true, "mean_change_in_the_largest_principal_value_percent": 3}, "r²SCAN": {"overlap_of_the_atoms'_spins": 0.98, "shells_with_the_same_sign_of_a": "7 of 7", "same_strongest_shell": true, "mean_change_in_the_largest_principal_value_percent": 8}, "PBEsol": {"overlap_of_the_atoms'_spins": 0.93, "shells_with_the_same_sign_of_a": "7 of 7", "same_strongest_shell": true, "mean_change_in_the_largest_principal_value_percent": 18}}, "host_crystal": {"space_group": "P2_1/c", "primitive_cell_Å": ["5.1534 0.0000 -0.0098", "0.0000 5.2249 0.0000", "-0.8617 0.0000 5.2606"], "supercell_matrix": [[-1, -2, -1], [1, -2, 1], [-2, 1, 1]], "nearest_image_Å": 12.5}, "run_times": ["a rough start in PBEsol or PBEsol+U, an HSE06 relaxation, and the couplings in HSE06 and then in the three other methods, in VASP (144 atoms): 10,393 s on 16 vCPUs (Intel Xeon)."]}